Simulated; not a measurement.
{"formula": "Ti2Ge3Si", "space_group": "Pmma", "property": "dilute substitutional solute", "of": {"solute": "B", "on_the_site_of": "Si"}, "method": {"name": "r²SCAN supercell, relaxed in a fixed cell and corrected for its strain", "program": "dft", "known_error": "In pure non-magnetic metals, plain r²SCAN missed 22 measured heats of solution by 0.13 eV on average and up to 0.5, 32 changes of volume by 0.6 Å³ and up to 3.8, with transition metals' the worst, and 18 bindings with a vacancy by 0.07 eV and up to 0.2, and all three heats at saturation were 0.3 to 0.7 eV too high; no compound was checked."}, "notes": ["One atom of B took the place of one of Si in a supercell of 96 atoms that repeats every 10.3 Å, and the atoms were relaxed in the fixed cell.", "No site between the atoms was calculated, and B usually prefers one in a metal. Each relaxation kept its starting symmetry, so a lower form with less would have been missed. Zero-point motion and the entropy of vibrations are left out."], "structure": {"cell": {"a": 3.639, "b": 3.61, "c": 14.252}, "sites": [["Ti", "2e", 0.25, 0, 0.1079], ["Ti", "2f", 0.25, 0.5, 0.6076], ["Ge", "2e", 0.25, 0, 0.4379], ["Ge", "2e", 0.25, 0, 0.7497], ["Ge", "2f", 0.25, 0.5, 0.9379], ["Si", "2f", 0.25, 0.5, 0.2499]], "relaxed_in": "r²SCAN", "starting_structure": "an ordered model of a disordered alloy, made by putting other elements into a structure from the Materials Project or the Crystallography Open Database and relaxing it with the learned potential PET-OMat"}, "values": {"replaces": "Si", "heat_of_solution_from_its_element_eV": 1.06, "chemical_potential_of_the_replaced_atom_for_that_heat_from_its_element_eV": -0.27, "heat_of_solution_at_saturation_eV": 2.07, "change_of_volume_Å3_per_solute_atom": -8.4}, "ground_state": {"method": "r²SCAN", "program": "dft", "energy_above_hull_meV_per_atom": 54, "magnetic_order": "none"}, "notes_on_the_results": {"notes": ["Its heat of solution on Si is 1.06 eV, counted from α-rhombohedral B (space group R-3m). That is for the growth of the host that favours the solute most, with a chemical potential, counted from the element at 0 K, of −0.27 eV for Si, in equilibrium with elemental Ge and solid Ti₅Ge₄ from the Materials Project. At saturation the heat on Si is 2.07 eV, with chemical potentials, counted from the elements at 0 K, of −1.01 eV for B and −0.27 eV for Si, in equilibrium with elemental Ge, solid Ti₅Ge₄ from the Materials Project and solid TiB₂ from the Materials Project. The higher that is, the less dissolves there. The other elements' sites weren't calculated, and may be cheaper. The host lies 54 meV per atom above its competing phases, which set the chemical potentials. Its own atoms' are on average that much higher, and one element's may be several times that, which would shift the heats.", "Relaxing moves the nearest atoms: 4 Ge by 0.13 Å inwards on average; 4 Ti by 0.03 Å inwards on average. By the cell's stress and the host's bulk modulus, each atom of B would shrink the crystal by 8.4 Å³, or 54% of a mean atom's volume. For the fixed cell's strain, 0.01 eV has been taken off its energy there. No moment was put on the solute."]}, "run_times": {"this_property": ["Choice of a supercell: 2 s on 16 vCPUs (Intel Xeon).", "r²SCAN single point, 5 runs: from 13 s (12 atoms, 864 k-points) to 3.7 min (96 atoms, 108 k-points) on 16 vCPUs (AMD EPYC), summing to 7.4 min.", "r²SCAN relaxation in a fixed cell, 2 runs (96 atoms, 16 k-points): 84 s (4 steps) and 98 s (5 steps) on 16 vCPUs (AMD EPYC).", "Together these used 2.8 vCPU-hours.", "Its runs, timed or not, include those on the perfect crystal, but not any shared ones behind its elements' energies and its competing phases."]}}